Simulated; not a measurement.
{"formula": "KNaCrO4", "space_group": "P3m1", "property": "electric field gradients and quadrupole couplings", "method": {"name": "r²SCAN", "program": "dft", "known_error": "In our tests on 74 crystals, 83 quadrupole couplings of various elements lay typically 10% from the measured ones, and within 25% four times in five, though small ones can be far off."}, "notes": ["The gradients are for atoms at rest. Vzz is the tensor's principal value of largest size. A coupling is the size of eQVzz/h, for the isotope's tabulated quadrupole moment Q (Stone, IAEA, INDC(NDS)-0833, 2021). A site's number counts its element's sites in the structure's order.", "The remaining notes are on the crystal's structure and ground state.", "In a chromate or an alkali metal's vanadate, the gap in r²SCAN can be too wide, as four were by 15 to 23% in our tests."], "structure": {"cell": {"a": 5.757, "c": 7.346}, "sites": [["K", "1a", 0, 0, 0], ["K", "1b", "1/3", "2/3", 0.3458], ["Na", "1a", 0, 0, 0.5003], ["Na", "1c", "2/3", "1/3", 0.6892], ["Cr", "1b", "1/3", "2/3", 0.7789], ["Cr", "1c", "2/3", "1/3", 0.2202], ["O", "1b", "1/3", "2/3", 0.999], ["O", "1c", "2/3", "1/3", -0.0019], ["O", "3d", 0.1788, 0.8212, 0.6997], ["O", "3d", 0.8207, 0.1793, 0.2997]], "relaxed_in": "r²SCAN", "starting_structure": "a calculated one, made by putting other elements into a structure from the Materials Project or the Crystallography Open Database and relaxing it with the learned potential PET-OMat"}, "values": {"sites": {"K1": {"Vzz_1e21_V_per_m2": -2.53, "asymmetry": 0.0, "isotope": "39K", "quadrupole_coupling_size_MHz": 3.69, "highest_NQR_line_MHz": 1.85}, "K2": {"Vzz_1e21_V_per_m2": -0.81, "asymmetry": 0.0, "isotope": "39K", "quadrupole_coupling_size_MHz": 1.18, "highest_NQR_line_MHz": 0.591}, "Na1": {"Vzz_1e21_V_per_m2": -0.63, "asymmetry": 0.0, "Vzz_axis": "along c", "isotope": "23Na", "quadrupole_coupling_size_MHz": 1.57, "highest_NQR_line_MHz": 0.787}, "Na2": {"Vzz_1e21_V_per_m2": -0.71, "asymmetry": 0.0, "Vzz_axis": "along c (towards a neighbouring O)", "isotope": "23Na", "quadrupole_coupling_size_MHz": 1.78, "highest_NQR_line_MHz": 0.889}, "Cr1": {"Vzz_1e21_V_per_m2": -1.93, "asymmetry": 0.0, "isotope": "53Cr", "quadrupole_coupling_size_MHz": 6.99, "highest_NQR_line_MHz": 3.5}, "Cr2": {"Vzz_1e21_V_per_m2": -1.51, "asymmetry": 0.0, "isotope": "53Cr", "quadrupole_coupling_size_MHz": 5.48, "highest_NQR_line_MHz": 2.74}, "O1": {"Vzz_1e21_V_per_m2": 2.6, "asymmetry": 0.0, "isotope": "17O", "quadrupole_coupling_size_MHz": 1.61, "highest_NQR_line_MHz": 0.482}, "O2": {"Vzz_1e21_V_per_m2": 3.07, "asymmetry": 0.0, "isotope": "17O", "quadrupole_coupling_size_MHz": 1.9, "highest_NQR_line_MHz": 0.57}, "O3": {"Vzz_1e21_V_per_m2": 3.06, "asymmetry": 0.63, "isotope": "17O", "quadrupole_coupling_size_MHz": 1.9, "highest_NQR_line_MHz": 0.533}, "O4": {"Vzz_1e21_V_per_m2": 3.07, "asymmetry": 0.17, "isotope": "17O", "quadrupole_coupling_size_MHz": 1.9, "highest_NQR_line_MHz": 0.567}}}, "ground_state": {"method": "r²SCAN", "program": "dft", "energy_above_hull_meV_per_atom": 18, "magnetic_order": "none"}, "run_times": {"this_property": ["r²SCAN single point with electric field gradients (14 atoms, 240 k-points): 16 s on 4 vCPUs (Intel Xeon)."]}}